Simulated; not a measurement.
{"property": "adsorption energy", "adsorbate": "SiMe4", "adsorbate_name": "tetramethylsilane", "adsorbate_formula": "C4H12Si", "surface": "TiN(111), with a full layer of O in the places of the next N", "series": ["Adsorption of trimethylsilyl compounds, Me3SiX, on TiN(111), with a full layer of O in the places of the next N, changing the group X", "Adsorption of the methylchlorosilanes on TiN(111), with a full layer of O in the places of the next N, changing the number of Cl", "Adsorption of the methylsilanes on TiN(111), with a full layer of O in the places of the next N, changing the number of methyl groups", "Adsorption of the compounds SiX4 on TiN(111), with a full layer of O in the places of the next N, changing the ligands", "Adsorption of SiMe4 on TiN(111), changing how the surface is ended"], "definition": "The energy of the slab with one adsorbate, less those of the relaxed clean slab and the free adsorbate, so that a negative one means binding. It has no zero-point, thermal or spin–orbit term.", "method": "Plane-wave PAW DFT, with a dipole correction and Gaussian smearing of 0.2 eV, extrapolated to none. r²SCAN+rVV10 relaxed the slabs at a cutoff of 570 eV with a shifted 2×2 mesh, and their energies are single points with a shifted 3×3 mesh. rev-vdW-DF2 and vdW-DF2 each relaxed the lowest structure and its references again, with no search of its own (so a looser form may be lower in it) and with the slab scaled to its own lattice, at 510 eV (570 for vdW-DF2). The free adsorbate is in a box, at Γ with 0.01 eV of smearing, relaxed from a conformer that the learned potential OrbMol chose. The DFT code's cutoffs are the middle of a smooth edge, and its single points have its search for lower electronic states. The slab's runs have no spin.", "slab": "The slab was cut from the bulk crystal, with 7 atomic layers, of which 4 are Ti. The lowest 3 are held at the bulk's places. A held layer of O covers its back. Its cell has 48 Ti, 36 N and 24 O, and one adsorbate on one side, which is 1.08 per nm².", "search": "The learned potential PET-MAD with D3 and another learned potential proposed poses from 240 starts and 48 further moves. DFT took a few steps in 10 trials, and went on to relax 4. The search was for the whole molecule, and didn't look for its reactions, whose products may lie much lower. Starts were put in contact, so a barrier may lie between the gas and a structure here.", "known_errors": "This sort of face wasn't checked against measurements. On others r²SCAN+rVV10 mostly bound small adsorbates too strongly, with mean errors of 23% for atoms, radicals and CO on bare metals, 31% for other molecules there and 41% on bare conducting compounds. Against the RPA on its own structures, on Cu, Ru, Mo and TiN, r²SCAN+rVV10 bound molecules more strongly by 0.42 eV on average (44%, in 38 cases), and atoms and radicals by 0.45 eV (12%, in 17). rev-vdW-DF2 did so by 21% and 13%. In 70 random cases, two searches that were at least as thorough as this one differed by over 0.05 eV in five (by up to 1.2 eV, or about 50%), and in a sixth only one of them found a minimum with the molecule whole. So a lower structure is missed in a few per cent or more. In 25 cases, 1.3 to 2 times the area moved the energy by 0.02 eV on average (1%), and 0.19 at most. On ten metallic faces two more held layers moved CO's and O's energies by 0.06 eV on average (2%), and by 0.13 at most.", "notes": ["The full, ordered layer is an idealised ending."], "adsorption_energy_eV": {"r²SCAN+rVV10": -0.37, "rev-vdW-DF2": -0.32, "vdW-DF2": -0.36}, "agreement": "The 3 functionals agree on the sign. They span 0.05 eV, or 14% of r²SCAN+rVV10's value.", "in_r²SCAN+rVV10": {"geometry": {"about": "A bond here is a distance within 0.4 Å of the sum of two covalent radii, or 0.3 Å with H.", "binding": "No atom of it is within bonding distance of the surface, and it has no ordinary hydrogen bond.", "pair_that_comes_nearest_to_a_bond_ang": {"adsorbate H to surface Ti": 3.46}, "height_of_its_lowest_C_over_the_outermost_O_ang": 3.21, "largest_move_in_the_slab_but_for_H_ang": {"Ti": 0.01}, "shortest_distance_to_its_periodic_images_ang": 6.15}, "parts_of_the_energy_eV": {"straining_the_slab": 0.0, "straining_the_adsorbate": 0.0, "between_its_periodic_images_without_the_slab": -0.01, "joining_the_two_in_those_shapes": -0.36}, "rVV10's_term_within_the_whole_eV": -0.31, "bader_charges_e": {"net_on_the_adsorbate's_atoms": 0.01}, "dipole_of_the_free_adsorbate_debye": 0.0, "work_function_clean_and_covered_eV": [5.64, 5.63], "d_band_centre_of_the_clean_site_from_the_fermi_level_eV": {"Ti": 0.7}, "other_relaxed_structures": [{"binding": "No atom of it is within bonding distance of the surface, and it has no ordinary hydrogen bond.", "energy_from_the_same_zero_eV": -0.34}], "structure": {"about": "In Å, from the slab's nearest atom, with z along the outward normal.", "cell_ang": [[10.347, 0.0, 0.0], [-5.174, 8.961, 0.0], [0.0, 0.0, 30.0]], "adsorbate": ["Si -2.56 1.51 3.85", "C -2.55 1.52 5.72", "H -3.57 1.52 6.12", "H -2.04 2.40 6.11", "H -2.04 0.64 6.12", "C -3.45 3.03 3.22", "H -2.95 3.95 3.55", "H -3.48 3.05 2.13", "H -4.48 3.07 3.58", "C -0.80 1.50 3.21", "H -0.25 2.39 3.55", "H -0.77 1.49 2.12", "H -0.25 0.62 3.57", "C -3.45 -0.03 3.24", "H -4.48 -0.06 3.59", "H -2.96 -0.94 3.58", "H -3.47 -0.06 2.15"], "nearest_atoms_of_the_slab": ["O 0.00 0.00 0.00", "O 0.00 2.99 0.00", "O -2.59 4.48 0.00", "O -5.17 2.99 0.00", "O -2.59 -1.49 0.00", "O -5.17 0.00 0.00", "O -2.59 1.49 0.00", "Ti 0.87 1.51 -0.93", "Ti -4.30 4.49 -0.92", "Ti -4.30 -1.48 -0.93", "Ti -1.72 0.01 -0.93", "Ti -4.30 1.51 -0.93", "Ti -1.72 3.00 -0.93"]}}, "as_the_other_functionals_relaxed_it": {"rev-vdW-DF2": {"lattice_longer_by_percent": 0.1, "distance_from_its_H_to_Ti_ang": 3.49}, "vdW-DF2": {"lattice_longer_by_percent": 2.5, "distance_from_its_H_to_Ti_ang": 3.54}}, "orbital_levels_from_the_vacuum_eV": {"about": "An empty level within 1.2 eV of the vacuum is left out.", "r²SCAN+rVV10": {"free_adsorbate": {"highest_filled": -7.26}}}, "runs_below": "They are those on the slab with its adsorbate, and any that ran out of memory. The references' had like inputs, and are left out with their warnings. The first steps were stopped after six on purpose, which the DFT code can call a failure.", "run_times": ["relaxations with a learned potential, and not DFT (125 atoms): 33 s on one shared H100.", "search for poses with the learned potential PET-MAD-S 1.6.0 and D3 (125 atoms): 1,312 s on 16 vCPUs (AMD EPYC).", "r²SCAN+rVV10 first steps from several poses in the DFT code, 3 runs (125 atoms): 600 to 1,068 s each on 8 vCPUs (AMD EPYC).", "r²SCAN+rVV10 relaxation, 3 runs (125 atoms): 83 to 165 s each on 8 vCPUs (AMD EPYC, Intel Xeon).", "run in the DFT code that needed more memory, 2 runs: 516 to 558 s each on 8 vCPUs (AMD EPYC).", "r²SCAN+rVV10 single point (125 atoms): 1,028 s on 16 vCPUs (Intel Xeon).", "r²SCAN+rVV10 single point, 3 runs (125 atoms): 516 to 949 s each on 8 vCPUs (AMD EPYC, Intel Xeon).", "rev-vdW-DF2 relaxation (125 atoms): 562 s on 8 vCPUs (Intel Xeon).", "rev-vdW-DF2 single point (125 atoms): 105 s on 8 vCPUs (AMD EPYC).", "vdW-DF2 relaxation (125 atoms): 523 s on 8 vCPUs (AMD EPYC).", "vdW-DF2 single point (125 atoms): 195 s on 8 vCPUs (Intel Xeon)."]}